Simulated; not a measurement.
{"formula": "Sr2FeHfO6", "space_group": "P4/mmm", "property": "plasma frequency and Fermi velocity", "method": {"name": "r²SCAN+U (U = 2.5 eV on Fe)", "program": "The DFT code and BoltzTraP2 26.3.1", "known_error": "In our tests on 28 metals, its plasma frequencies missed the measured ones by 13% in the median and were mostly too high, most of all in the magnets Fe and FeSn, at 1.7 and 2.6 times the measured."}, "notes": ["BoltzTraP2 interpolated the bands from 160 irreducible k-points. The sums over the Fermi surface are at 300 K, without spin–orbit coupling. The plasma frequency is Drude's, unscreened. All electrons are taken to have one mean free path λ, which isn't calculated. Correlations that make electrons heavier are left out.", "These figures depend on the U, and this method can leave a real Mott insulator metallic.", "These are the figures of the magnetic order that is given, and can change much with that order.", "The remaining notes are on the crystal's structure and ground state.", "r²SCAN+U can choose the wrong magnetic order, or give one to a crystal that really has none."], "caution": "The crystal's structure or ground state is in some doubt; see the notes after the results.", "structure": {"cell": {"a": 4.037, "c": 7.838}, "sites": [["Sr", "2g", 0, 0, 0.2326], ["Fe", "1c", 0.5, 0.5, 0], ["Hf", "1d", 0.5, 0.5, 0.5], ["O", "2e", 0, 0.5, 0.5], ["O", "2f", 0, 0.5, 0], ["O", "2h", 0.5, 0.5, 0.236]], "relaxed_in": "r²SCAN+U (U = 2.5 eV on Fe)", "starting_structure": "a calculated one from the Alexandria database"}, "values": {"plasma_frequency_eV": 2.13, "rms_fermi_velocity_1e5_m_per_s": 5.8, "resistivity_times_mean_free_path_1e-16_ohm_m2": 63.6, "lowest_plasma_frequency_eV": 1.65, "highest_plasma_frequency_eV": 2.34, "resistivity_times_mean_free_path_along_best_axis_1e-16_ohm_m2": 53.6, "resistivity_times_mean_free_path_along_worst_axis_1e-16_ohm_m2": 102, "spin_polarisation_of_current_percent": 100}, "ground_state": {"method": "r²SCAN+U", "program": "dft", "energy_above_hull_meV_per_atom": 45, "magnetic_order": "ferromagnetic"}, "notes_on_the_results": {"notes": ["The plasma frequency is 2.34 eV in the ab plane and 1.65 along c, with a root mean square of 2.13.", "The resistivity times λ is 53.6 × 10⁻¹⁶ Ω m² in the ab plane and 102 along c, with a harmonic mean of 63.6.", "The mean plasma frequency is 2.13 eV for the majority spin and 0.00 eV for the minority spin, which add in squares. In these sums the two spins have 0.07 and 0.00 states per eV and atom. With one relaxation time, the current's spin polarisation is 100%, in favour of the majority spin.", "The remaining notes are on the crystal's structure and ground state.", "The Fe ions lie on a symmetry axis and, by a rough count from the net moment, may have their d level partly filled, and no run started from a Jahn–Teller distortion that alternates from ion to ion. So r²SCAN+U could have missed a gap that needs such a distortion, or an order of the orbitals or charges.", "The crystal comes out as a metal with its U, which suits insulators: a U favours moments, and an order of charges or orbitals that would open a gap can be missed."]}, "run_times": {"this_property": ["r²SCAN+U single point with band energies, 3 runs (10 atoms, 1,024 k-points, spin-polarised): from 16 s (bands at 65 k-points) to 25 s (bands at 320 k-points) on 16 vCPUs (AMD EPYC), summing to 62 s.", "BoltzTraP2, band interpolation and Boltzmann transport, 2 runs (10 atoms, 5 bands): 5 s (160 irreducible k-points) and 6 s (65 irreducible k-points) on 4 vCPUs (AMD EPYC).", "Together these used 17 vCPU-minutes."]}}